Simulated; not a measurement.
{"formula": "RbSc(SO4)2", "space_group": "P-3m1", "property": "electronic permittivity and Born charges", "method": {"name": "HSE06 perturbation theory, with the ions held, on the structure from r²SCAN", "program": "dft", "known_error": "In our tests of HSE06 on 19 crystals without moments, the electronic permittivity was typically 2% from the measured one, and at worst 35% too low."}, "notes": ["The indices and the reflectance, at normal incidence, hold well below the gap and above the vibrations, and the polarisability is by Clausius and Mossotti's relation. A single permittivity is a mean over directions, and the single index and the reflectance follow from the mean electronic permittivity. The principal indices are listed lowest first, and the birefringence is their spread.", "Tensors have x along a and y in the plane of a and b, and a Born tensor is that of the atom at its site's listed position, with a row for each direction of the field. An element's sites are numbered in the structure's order.", "The remaining notes are on the crystal's structure and ground state.", "The gap in r²SCAN is typically 20 to 30% too narrow, by our tests."], "caution": "Some of these results are doubtful; see the notes after them.", "values": {"electronic_permittivity": 2.38, "refractive_index": 1.54, "principal_refractive_indices": [1.522, 1.554, 1.554], "birefringence": 0.032, "reflectance_below_the_gap": 0.046, "electronic_polarisability_Å3_per_formula_unit": 14.4, "electronic_permittivity_tensor": [[2.41, 0, 0], [0, 2.41, 0], [0, 0, 2.32]], "born_charges_e": [{"site": "Rb", "mean": 1.26, "tensor": [[1.22, 0, 0], [0, 1.22, 0], [0, 0, 1.34]]}, {"site": "Sc", "mean": 4.29, "tensor": [[4.55, 0, 0], [0, 4.55, 0], [0, 0, 3.77]]}, {"site": "S", "mean": 4.09, "tensor": [[4.32, 0, 0], [0, 4.32, 0], [0, 0, 3.64]]}, {"site": "O1", "mean": -1.35, "tensor": [[-1.04, 0, 0], [0, -1.04, 0], [0, 0, -1.97]]}, {"site": "O2", "mean": -1.84, "tensor": [[-2.6, 0.95, 0.93], [0.95, -1.51, -0.54], [0.68, -0.4, -1.41]]}]}, "measured": ["Measured on RbSc(SO4)2 (phase not stated): refractive index 1.549 (single crystal, at 589 nm, least principal value).", "Measured on RbSc(SO4)2 (phase not stated): refractive index 1.55 (single crystal, at 589 nm, greatest principal value)."], "structure": {"cell": {"a": 5.261, "c": 7.979}, "sites": [["Rb", "1a", 0, 0, 0], ["Sc", "1b", 0, 0, 0.5], ["S", "2d", "1/3", "2/3", 0.2777], ["O", "2d", "1/3", "2/3", 0.0965], ["O", "6i", 0.1809, 0.8191, 0.343]], "relaxed_in": "r²SCAN", "starting_structure": "a calculated one from the Materials Cloud three-dimensional crystals database, as copied in the data set Massive Atomic Diversity"}, "ground_state": {"method": "r²SCAN", "program": "dft", "energy_above_hull_meV_per_atom": 10, "magnetic_order": "none"}, "notes_on_the_results": {"notes": ["The structure's stability wasn't tested in HSE06. In r²SCAN a vibration at Γ is imaginary, at 81i cm⁻¹.", "The remaining notes are on the crystal's structure and ground state.", "The crystal lies 10 meV per atom above another structure of this formula, one from OQMD in space group P-3."]}, "run_times": {"this_property": ["HSE06 single point (12 atoms, 18 k-points): 4 s on 16 vCPUs (AMD EPYC).", "HSE06 DFPT permittivity and Born charges with their ground state (12 atoms, 18 k-points, further k-points of its own for the field's response): 64 s on 16 vCPUs (Intel Xeon).", "Together these used 18 vCPU-minutes."]}}